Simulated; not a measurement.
{"formula": "Mg3IrIn3Ge2", "space_group": "P-62m", "property": "Mössbauer parameters", "of": {"nucleus": "193Ir"}, "method": {"name": "r²SCAN", "program": "dft", "known_error": "These runs use's own PAW data, which differ from the ground state's."}, "notes": ["Spin–orbit coupling is left out, which can move the gradients at and beside Ir and In. In our tests it moved some heavy elements' by next to nothing, and Bi's in Bi₂Se₃ by over half."], "values": {"sites": {"Ir": {"isomer_shift_mm_per_s": -0.07, "quadrupole_splitting_mm_per_s": 2.67, "Vzz_1e21_V_per_m2": 17.3, "asymmetry": 0, "Vzz_axis": "along c"}}}, "structure": {"cell": {"a": 7.302, "c": 3.981}, "sites": [["Mg", "3f", 0.3811, 0, 0], ["Ir", "1a", 0, 0, 0], ["In", "3g", 0.7436, 0, 0.5], ["Ge", "2d", "1/3", "2/3", 0.5]], "relaxed_in": "r²SCAN", "starting_structure": "a calculated one from the Alexandria database"}, "ground_state": {"method": "r²SCAN", "program": "dft", "energy_above_hull_meV_per_atom": 77, "magnetic_order": "none"}, "notes_on_the_results": {"notes": ["The parameters are for atoms at rest. Velocities are for the γ ray of 73 keV. The splitting has the sign of eQVzz, for the ground level's tabulated quadrupole moment Q of +751 mb (Stone, IAEA, INDC(NDS)-0833, 2021).", "By Löwdin's projections in the DFT code, Ir's d orbitals hold 8.39 electrons, and dxy + dx²−y² − (dxz + dyz)/2 − dz² is +0.07, with z along the axis of Vzz. These counts move charge from anions to cations, so they compare only between sites with like neighbours, and to about 0.03 electron. A positive imbalance makes Vzz more positive, but uneven p orbitals, which aren't counted, often outweigh it.", "The isomer shift is against Ir metal, from the density at the nucleus by a straight line that is fitted to the measured shifts of 7 sites. So few sites make the known error itself unsure, and five of them are complex ions, which we calculated in salts of our own choice."]}, "run_times": {"this_property": ["r²SCAN single point with electric field gradients (9 atoms, 2,541 k-points): 92 s on 4 vCPUs (Intel Xeon).", "r²SCAN single point with electric field gradients on a coarser k-mesh as a check (9 atoms, 1,296 k-points): 70 s on 4 vCPUs (Intel Xeon).", "r²SCAN single point (9 atoms, 588 k-points): 37 s on 4 vCPUs (Intel Xeon).", "Together these used 13 vCPU-minutes."]}}